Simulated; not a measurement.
{"formula": "MgTi2O5", "space_group": "Cmcm", "property": "refractive index and optical absorption", "method": {"name": "r²SCAN by independent particles, moved to HSE06's gap, without excitons, local fields, phonons or spin–orbit coupling", "program": "dft", "known_error": "In our tests on 54 crystals with direct gaps over 1.2 eV, it missed the refractive index measured below the gap by 3% on average, while Abbe numbers were about a quarter too high, and absorption near the edge was often only half the measured."}, "notes": ["The onsets share the error of HSE06's gap. In our tests on 35 oxides of early transition metals to which it gave over 4 eV, HSE06's gap was always wider than the measured one, mostly an edge of absorption, by 1.0 eV on average.", "The remaining notes are on the crystal's structure and ground state.", "A crystal with this formula and space group has been made, but this one began from another, predicted structure, and needn't have the same arrangement of atoms.", "In a wide-gap oxide of Ti, V, Nb, Ta, Mo or W, the gap in r²SCAN is typically 0 to 15% below the measured edge of absorption, by our tests."], "caution": "The crystal's structure or ground state is in some doubt; see the notes after the results.", "values": {"refractive_index_at_long_wavelengths": 1.88, "electronic_permittivity": 3.55, "refractive_index_at_589_nm": 1.92, "refractive_index_at_589_nm_by_polarisation": {"along a": 1.88, "along b": 2.03, "along c": 1.86}, "birefringence_at_long_wavelengths": 0.16, "birefringence_at_589_nm": 0.168, "abbe_number": 34, "onset_of_direct_absorption_at_1_per_μm_eV": 4.59, "onset_above_band_gap_eV": 0.07, "onset_of_direct_absorption_at_10_per_μm_eV": 5.88, "direct_absorption_at_589_nm_per_μm": 0, "efficiency_of_an_ideal_solar_cell_0.5_μm_thick_by_direct_absorption_percent": 0.0}, "measured": ["Measured: refractive index 2.11 (at 589 nm, least principal value).", "Measured: refractive index 2.23 (at 589 nm, greatest principal value).", "Measured: refractive index 2.19 (at 589 nm, middle principal value)."], "structure": {"cell": {"a": 3.702, "b": 9.998, "c": 11.325}, "sites": [["Mg", "4c", 0, 0.1035, 0.25], ["Ti", "8f", 0, 0.2025, 0.5983], ["O", "4c", 0, 0.7002, 0.25], ["O", "8f", 0, 0.0387, 0.6285], ["O", "8f", 0, 0.2383, 0.0773]], "relaxed_in": "r²SCAN", "starting_structure": "a calculated one from the Materials Project"}, "ground_state": {"method": "r²SCAN", "program": "dft", "energy_above_hull_meV_per_atom": 105, "magnetic_order": "none"}, "notes_on_the_results": {"notes": ["Every transition is moved up by 1.32 eV, which makes the least direct gap 4.56 eV, as in HSE06. The band gap in HSE06 is 4.52 eV, and without phonons nothing is absorbed between the two.", "The transition across r²SCAN's least direct gap, at Γ, is weak: its Kane energy 2|p|²/m is 0.22 eV, as a mean over polarisations (0.67 along a, 0.00 along b and 0.00 along c). The first transition at that point whose mean Kane energy is 1 eV or more lies 1.39 eV higher.", "Some polarisation reaches 1 per μm at 4.56 eV, and at 5.14 eV all of them do, a spread of 0.58 eV. By axis, it is first reached at 4.56 eV along a, 5.14 eV along b and 5.10 eV along c.", "Up to 12 eV, the mean ε₂, smoothed by 0.1 eV, has peaks of 0.51 at 5.3 eV, 5.8 at 7.4 eV, 6.4 at 8.2 eV and 7.2 at 9.5 eV.", "The remaining notes are on the crystal's structure and ground state.", "The crystal lies 105 meV per atom above another structure of this formula, one from the Materials Project in space group Cmcm too but with its atoms arranged differently."]}, "run_times": {"this_property": ["HSE06 single point with band energies (16 atoms, 24 k-points, bands at 5 k-points): 12 s on 16 vCPUs (AMD EPYC).", "r²SCAN single point with independent-particle optics (16 atoms, 80 k-points, 40-point k-mesh for the optics, 131 bands, k·p interpolation between the k-points): 53 s on 4 vCPUs (AMD EPYC).", "r²SCAN single point with independent-particle optics (16 atoms, 80 k-points, 1 k-point for the optics, 45 empty bands): 15 s on 4 vCPUs (AMD EPYC).", "Together these used 7.7 vCPU-minutes."]}}